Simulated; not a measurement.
{"formula": "TiTaNbPd", "space_group": "F-43m", "property": "optical response and colour of a metal", "method": {"name": "r²SCAN", "program": "dft", "known_error": "In our tests on 21 metals, its reflectance near 633 nm missed the measured one by 4 percentage points in the median, but by 19 to 28 in copper, TiN and AuAl₂, and in an earlier test by 38 in VN."}, "notes": ["The spectrum is that of independent particles, without local fields or spin–orbit coupling. The free electrons' damping isn't calculated, but taken as 0.1 eV. The transitions between bands are smeared by 0.1 eV, and their lifetimes, which would smooth peaks and dips, are left out.", "A reflectance is a flat surface's at normal incidence, and the colour is that of its mirror reflection in daylight. They and ε are means over polarisations. The film is free-standing and has that mean ε, and the sunlight is AM1.5G. The sphere is far smaller than the wavelength, and a value for a range is a mean over photon energy. The dip is the lowest clear local minimum from 390 to 750 nm, and its place is only rough.", "The lowest plasmon is taken as the first energy at which ε₁ rises through zero with an ε₂ under 2, or under 5 if that zero is sharp. The strongest peak of energy loss can lie far higher. Over 8 eV ε₁ often grazes zero, so the plasmon can be many eV wide, and another zero could have counted. Its energy hasn't been tested against measurement."], "structure": {"cell": {"a": 6.418}, "sites": [["Ti", "4a", 0, 0, 0], ["Ta", "4b", 0.5, 0.5, 0.5], ["Nb", "4c", 0.25, 0.25, 0.25], ["Pd", "4d", 0.75, 0.75, 0.75]], "relaxed_in": "r²SCAN", "starting_structure": "a calculated one from the Alexandria database"}, "values": {"unscreened_plasma_energy_of_free_electrons_eV": 3.46, "lowest_plasmon_eV": 10.29, "interband_onset_eV": null, "reflectance_percent": {"450 nm": 65, "550 nm": 73, "633 nm": 62, "650 nm": 62}, "permittivity_at_633_nm": {"ε1": 1.9, "ε2": 37}, "dip_in_reflectance": {"wavelength_nm": 410, "reflectance_percent": 62}, "interband_ε2": {"0.5 eV": 91, "0.75 eV": 91, "1 eV": 81, "1.25 eV": 59, "1.5 eV": 47, "2 eV": 40, "3 eV": 19, "5 eV": 11}, "colour_CIELAB": {"L*": 87, "a*": -6, "b*": 4, "C*": 7}, "sunlight_absorbed_by_an_opaque_piece_percent": 31, "daylight_through_a_10_nm_film_percent": 10, "absorption_of_a_small_sphere_in_water_um2_per_um3": {"400 to 700 nm": 9.6, "700 to 1350 nm": 2.7}, "mean_interband_ε2_from_800_to_2500_nm": 74}, "ground_state": {"method": "r²SCAN", "program": "dft", "energy_above_hull_meV_per_atom": 103, "magnetic_order": "none"}, "notes_on_the_results": {"notes": ["The mean ε₁ first rises through zero at 0.36 eV, but with an ε₂ of 125 that is too damped to count as a plasmon. The lowest zero that is sharp, or has little loss, is the plasmon at 10.29 eV.", "Up to 8 eV, the mean ε₂ of the transitions between bands has a local peak of 12 at 5.2 eV. It is already over 1 at 0.3 eV, the lowest energy that is looked at, so no onset is given. A clear window, in which it stays under 1 just above the plasmon, is looked for only where the plasmon lies under 5 eV.", "Between 0.5 and 5 eV, a small sphere of it in water absorbs with its most prominent peak at 1.88 eV, where its cross-section for each volume is 5.8 μm² per μm³ and ε is −2.0 + 34i. By 5 eV that cross-section has risen further, to 46. The sphere's plasmon needs ε₁ near −3.5 and a small ε₂."]}, "run_times": {"this_property": ["r²SCAN single point with independent-particle optics (4 atoms, 1,024 k-points, 71 bands, k·p interpolation between the k-points): 41 s on 4 vCPUs (Intel Xeon)."]}}